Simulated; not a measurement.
{"formula": "Cu2SiS3", "space_group": "Cc", "property": "pair of antisites", "of": {"defect": "Cu and Si on each other's sites", "charge": 0}, "method": {"name": "r²SCAN supercell, relaxed in a fixed cell", "program": "dft", "known_error": "It wasn't checked against measurement; in seven tests a larger cell changed it by up to 0.34 eV, and may change it by more where the two atoms aren't neighbours or leave their sites."}, "notes": ["Two nearby atoms of unlike elements, from among Cu and Si, were exchanged in a supercell of 60 atoms that repeats every 10.2 Å, and all atoms were relaxed in the fixed cell.", "Only the neutral defect was calculated, though in a crystal with a gap a charged one may cost less.", "An element's sites are numbered in the order in which the structure lists them.", "The remaining notes are on the crystal's structure and ground state.", "r²SCAN puts Cu's and Ag's filled d levels too high, so such a compound's gap is typically 0.6 to 1.1 eV too narrow, and can close."], "values": {"energy_to_exchange_two_nearby_atoms_eV": 2.18}, "structure": {"cell": {"a": 6.308, "b": 11.103, "c": 6.288, "beta": 108.32}, "sites": [["Cu", "4a", 0, 0.0875, 0], ["Cu", "4a", 0, 0.2549, 0.4969], ["Si", "4a", 0.0215, 0.4152, 0.0197], ["S", "4a", 0.3716, 0.4158, 0.1168], ["S", "4a", 0.3821, 0.2387, 0.6171], ["S", "4a", 0.387, 0.0758, 0.1442]], "relaxed_in": "r²SCAN", "starting_structure": "a calculated one from the Materials Project"}, "ground_state": {"method": "r²SCAN", "program": "dft", "energy_above_hull_meV_per_atom": 6, "magnetic_order": "none"}, "notes_on_the_results": {"notes": ["The cheapest pair is Cu1–Si (3.54 Å), whose exchange takes 2.18 eV.", "The mean distance to the atoms that were nearest to each site goes from 2.29 to 2.20 Å with Si on Cu1's site (4 S, which end at 2.06 to 2.33 Å) and from 2.17 to 2.26 Å with Cu on Si's site (4 S).", "The crystal's gap in r²SCAN is 1.62 eV, and the swap leaves 4.0 electrons in it, about 0.2 eV above the valence band, and 2.0 empty states in it, about 1.3 eV above the valence band. Further filled levels lie up to about 0.1 eV above the valence band.", "A learned potential (PET-OMat) gave DFT its first guesses, and found no other low minimum by pushing the atoms around this pair, leaving aside any in which it goes back. Also relaxed: Cu2–Si (3.53 Å), 0.01 eV higher; Cu2–Si (3.76 Å), 0.03 eV higher; Cu1–Si (3.61 Å), 0.07 eV higher; Cu1–Si (3.64 Å), 0.08 eV higher; Cu2–Si (3.60 Å), 0.11 eV higher; Cu2–Si (3.67 Å), 0.76 eV higher; Cu1–Si (3.77 Å), 0.97 eV higher; Cu2–Si (3.70 Å), 1.00 eV higher; Cu1–Si (3.84 Å), 1.01 eV higher."]}, "run_times": {"this_property": ["The learned potential PET-OMat, relaxations of a supercell with an antisite pair (60 atoms, 10 defect positions): 26 s on 16 vCPUs (Intel Xeon).", "r²SCAN relaxation in a fixed cell, 11 runs (60 atoms, 6 k-points): from 22 s (4 steps) to 33 s (6 steps) on 16 vCPUs (AMD EPYC), summing to 5.0 min.", "r²SCAN single point, 26 runs (60 atoms): from 29 s to 66 s (both of those: 6 k-points, spin-polarised) on 16 vCPUs (AMD EPYC), summing to 16 min.", "r²SCAN single point, 2 runs (12 atoms): 13 s (30 k-points) and 15 s (90 k-points) on 4 vCPUs (Intel Xeon).", "Together these used 5.8 vCPU-hours.", "Its runs, timed or not, include those on the perfect crystal."]}}